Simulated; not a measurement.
{"formula": "MnS2", "space_group": "C2/m", "property": "refractive index and optical absorption", "method": {"name": "r²SCAN+rVV10 by independent particles, moved to HSE06's gap, without excitons, local fields, phonons or spin–orbit coupling", "program": "dft", "known_error": "We have no test on magnets, and in our tests on 54 other crystals with direct gaps over 1.2 eV, it missed the refractive index measured below the gap by 3% on average."}, "notes": ["In a magnet one shift for all transitions is crude, and those within an ion's own shell, which colour many such crystals, are missing. Local fields would lower the index and the absorption most for light polarised perpendicular to its layers. In our tests on four layered semiconductors, that index less the one within the layers was 0.2 to 0.6 too high, so a large birefringence may be half the real one, and a small one many times too small or of the wrong sign.", "HSE06 can hold up moments and open a false gap in a compound that is really a metal, as many with one d electron or a mixed valence are.", "The onsets share the error of HSE06's gap. In our tests on 44 magnetic insulators of 3d metals, HSE06 missed the measured gap, mostly an edge of absorption, by 0.7 eV on average, and was usually too wide.", "The remaining notes are on the crystal's structure and ground state.", "Without a U, the gap in r²SCAN+rVV10 of a compound with moments on an open d shell can be several times too narrow.", "r²SCAN+rVV10 can choose the wrong magnetic order, or give one to a crystal that really has none."], "caution": "Some of these results are doubtful; see the notes after them.", "structure": {"cell": {"a": 11.712, "b": 3.341, "c": 5.745, "beta": 99.41}, "sites": [["Mn", "4i", 0.2505, 0, 0.246], ["S", "4i", 0.1334, 0, 0.8766], ["S", "4i", 0.3624, 0, 0.6218]], "relaxed_in": "r²SCAN+rVV10", "starting_structure": "a calculated one from the Materials Project"}, "values": {"refractive_index_at_long_wavelengths": 3.67, "electronic_permittivity": 13.5, "refractive_index_at_589_nm": 3.9, "refractive_index_at_589_nm_by_polarisation": {"at 15° from a": 3.53, "along b": 3.98, "at 24° from c": 4.15}, "birefringence_at_long_wavelengths": 0.992, "birefringence_at_589_nm": 0.623, "abbe_number": null, "onset_of_direct_absorption_at_1_per_μm_eV": 1.17, "onset_above_band_gap_eV": 0.38, "onset_of_direct_absorption_at_10_per_μm_eV": 1.51, "direct_absorption_at_589_nm_per_μm": 24, "efficiency_of_an_ideal_solar_cell_0.5_μm_thick_by_direct_absorption_percent": 19.4}, "measured": ["Measured on MnS2 (hauerite, pyrite type, Pa-3): electronic permittivity 6.139 (infrared spectrum).", "Measured on MnS2 (hauerite, Pa-3): refractive index 2.69 (at 671 nm).", "Measured on MnS2 (hauerite, Pa-3): refractive index 2.69 (single crystal, at 671 nm, lithium light)."], "ground_state": {"method": "r²SCAN+rVV10", "program": "dft", "energy_above_hull_meV_per_atom": 0, "magnetic_order": "antiferromagnetic"}, "notes_on_the_results": {"notes": ["Every transition is moved up by 0.48 eV, which makes the least direct gap 1.10 eV, as in HSE06. The band gap in HSE06 is 0.79 eV, and without phonons nothing is absorbed between the two.", "The transition across r²SCAN+rVV10's least direct gap is weak: its Kane energy 2|p|²/m is 0.03 eV, as a mean over polarisations. The first transition at that point whose mean Kane energy is 1 eV or more lies 1.27 eV higher.", "Some polarisation reaches 1 per μm at 1.15 eV, and at 1.48 eV all of them do, a spread of 0.33 eV. The first polarisation lies along b and the last perpendicular to the bc plane, 90° apart.", "Up to 8 eV, the mean ε₂, smoothed by 0.1 eV, has peaks of 11 at 1.8 eV and 17 at 2.8 eV.", "Light of 589 nm lies above the direct gap, so the index there is the real part of a complex one, which we haven't tested and which can change fast with the wavelength. The mean index rises by 0.1774 from 656 to 486 nm, for an Abbe number of 16.4, which doesn't count, since the crystal absorbs at or near those wavelengths.", "Sunlight (AM1.5G) offers 54.8 mA/cm² above the band gap of 0.79 eV, of which a film 500 nm thick on a mirror, with no reflection at its front, absorbs 41.7 by direct transitions. With only the radiative loss of a perfect absorber with that gap, a film's efficiency would be 19.4%.", "The remaining notes are on the crystal's structure and ground state.", "The crystal's structure is within 0.1 Å of space group R-3m.", "The crystal's relaxation began in space group R-3m with 3 atoms in the primitive cell, and didn't keep that symmetry."]}, "run_times": {"this_property": ["HSE06 single point with band energies, 2 runs (12 atoms, 36 k-points, bands at 7 k-points, spin-polarised): 48 to 50 s each on 16 vCPUs (AMD EPYC).", "PBEsol+U single point, 6 runs (12 atoms, 24 k-points, spin-polarised): 7 to 13 s each on 4 vCPUs (AMD EPYC), summing to 57 s.", "PBEsol+U search for the lowest filling of the orbitals (12 atoms, 24 k-points, spin-polarised, light settings): 11 s on 4 vCPUs (AMD EPYC).", "r²SCAN+rVV10 single point with independent-particle optics (12 atoms, 256 k-points, 64-point k-mesh for the optics, 118 bands, k·p interpolation between the k-points, spin-polarised): 49 s on 16 vCPUs (AMD EPYC).", "r²SCAN+rVV10 single point with independent-particle optics (12 atoms, 256 k-points, 1 k-point for the optics, 37 empty bands, spin-polarised): 50 s on 16 vCPUs (AMD EPYC).", "Together these used 57 vCPU-minutes."]}}